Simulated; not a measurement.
{"material": "amorphous Hf₅₀Al₂₈Si₂₂ oxide", "nominal_atomic_percent": {"Al": 9.79, "Hf": 17.48, "O": 65.03, "Si": 7.69}, "how_its_cells_were_made": "The learned potential PET-MAD-S 1.6 cooled 6 melts of about 102 atoms (starting temperature 4100 to 4400 K) at 90 to 97 K/ps, with its pressure corrected to DFT's, to 45% of their starting temperature, and then to 300 K in a few ps. VASP, in r²SCAN+rVV10 without spin, then relaxed each glass's atoms and volume at 0 K. Springs kept the hot anions from pairing. So fast a quench leaves more disorder than a real glass has, and the composition may really crystallise or unmix.", "cell": "Number 5 of 6. One cell's values scatter about the glass's.", "atoms_in_the_cell": {"Al": 10, "Hf": 17, "O": 63, "Si": 7}, "structure": {"method": "A learned potential's quench, last relaxed in r²SCAN+rVV10 by our DFT code.", "cubic_cell_side_angstrom": 10.419, "positions_angstrom": {"Al": [[8.66, 6.94, 2.67], [2.45, 0.89, 2.3], [4.32, 3.73, 7.07], [9.42, 6.43, 5.6], [9.81, 2.4, 2.83], [1.97, 6.16, 7.11], [0.77, 3.79, 8.88], [5.72, 3.27, 9.82], [8.94, 8.99, 6.31], [5.17, 9.05, 8.29]], "Hf": [[6.04, 5.4, 1.61], [3.55, 8.24, 1.9], [8.02, 3.34, 7.98], [0.01, 9.98, 1.09], [2.9, 0.99, 9.16], [3.62, 0.86, 6.11], [4.85, 2.93, 3.5], [6.29, 6.44, 7.54], [5.14, 0.93, 1.18], [7.32, 9.0, 1.55], [1.5, 8.47, 4.52], [6.11, 8.79, 4.93], [3.59, 6.15, 9.62], [3.75, 6.03, 4.53], [1.19, 3.96, 5.34], [8.7, 5.98, 9.93], [0.84, 5.5, 2.57]], "O": [[4.18, 0.99, 3.02], [6.5, 9.8, 9.15], [8.47, 4.88, 5.46], [1.93, 5.07, 8.6], [0.18, 2.89, 7.36], [1.66, 2.02, 5.53], [5.62, 8.23, 6.78], [9.57, 1.07, 0.12], [7.24, 0.68, 1.33], [4.52, 6.59, 1.1], [1.81, 2.7, 9.95], [3.15, 0.26, 0.7], [7.37, 5.64, 3.21], [7.91, 5.3, 7.94], [7.95, 2.12, 6.44], [1.84, 4.91, 0.93], [6.62, 3.36, 4.22], [7.31, 8.24, 3.37], [9.45, 8.7, 2.27], [1.95, 9.49, 2.57], [10.32, 7.07, 9.45], [4.07, 4.18, 10.33], [2.94, 2.7, 1.94], [5.95, 3.38, 7.96], [4.56, 5.4, 7.92], [4.55, 7.85, 3.81], [7.4, 6.98, 1.12], [7.8, 10.02, 5.39], [2.53, 7.2, 5.69], [5.72, 2.92, 1.55], [9.63, 5.92, 1.43], [3.96, 10.2, 7.91], [3.38, 2.36, 7.71], [2.4, 10.0, 5.22], [9.96, 0.57, 5.99], [5.3, 9.28, 1.49], [7.6, 7.47, 8.88], [0.67, 1.23, 2.29], [8.71, 2.97, 1.62], [4.95, 7.52, 9.08], [5.2, 0.04, 5.28], [4.75, 1.72, 9.84], [8.69, 9.14, 0.05], [8.78, 1.52, 3.88], [2.94, 4.78, 6.22], [1.05, 9.48, 9.88], [6.69, 4.81, 10.25], [1.48, 0.58, 7.77], [7.98, 7.46, 6.07], [2.33, 7.51, 0.32], [2.23, 7.51, 8.28], [10.38, 8.21, 5.75], [0.11, 3.81, 3.58], [9.56, 4.15, 9.39], [5.84, 5.63, 5.49], [0.42, 5.58, 6.36], [2.3, 4.72, 3.89], [4.69, 4.89, 3.1], [4.34, 2.75, 5.44], [8.91, 9.59, 7.91], [7.41, 2.36, 9.72], [2.26, 7.01, 3.08], [9.98, 6.58, 3.87]], "Si": [[7.1, 4.84, 4.64], [8.25, 1.84, 0.59], [0.68, 1.43, 6.73], [2.7, 3.59, 0.63], [7.95, 9.07, 9.03], [1.26, 7.92, 9.52], [8.5, 1.08, 5.36]]}}, "density": {"method": "The volume that VASP's r²SCAN+rVV10 gave after the learned potential's quench.", "known_error": "It was 4% from the measured density (root mean square) in 45 oxide glasses and dense films.", "g_per_cm3": 6.62}, "thermal_conductivity": {"method": "Calculated by the harmonic theory of Allen and Feldman, in r²SCAN+rVV10 without spin, by our plane-wave PAW DFT code. That relaxed the cell's atoms again at its volume, to 0.003 eV/Å, and found its force constants by perturbation theory, at 500 eV and Γ. They were interpolated to 4×4×4 wavevectors, with the long-ranged forces of the Born charges. A mode's diffusivity sums its couplings to the others by the heat flux, and we gave that sum's delta function a Gaussian's standard deviation of 1.4 meV, which is four spacings of the lower half of the modes. The modes have Bose–Einstein statistics, and the structure is frozen at every temperature. Anharmonicity, the long free paths of sound waves, any electrons' heat and a film's interfaces are left out.", "known_error": "It usually reads low, and it failed its check on films. For about 55 bulk oxide glasses at room temperature, it gave a median 0.8 of the measured value, and 0.65 to 1.1 for eight in ten. About a quarter of those were measured as diffusivities, which we multiplied by our own heat capacities. For 19 oxide and nitride films the median was 0.8 too, but that range was 0.5 to 1.6, and it predicted the changes between one laboratory's films no better than assuming none. In–Zn and In–Ga–Zn oxides read 0.45 to 0.75, and no oxide of Hf or Zr could be checked. Other temperatures are nearly unchecked, and the cold values can be much lower still, as Si₃N₄'s was at 100 K.", "at_300_k_w_per_m_k": 0.763, "along_x_y_and_z_at_300_k_w_per_m_k": [0.766, 0.757, 0.767], "by_temperature_w_per_m_k": {"100 K": 0.341, "150 K": 0.493, "200 K": 0.611, "250 K": 0.699, "300 K": 0.763, "400 K": 0.847, "500 K": 0.895, "600 K": 0.925}}, "dielectric_response": {"method": "Perturbation theory in r²SCAN+rVV10 by our DFT code, on a shifted 2×2×2 mesh, with the ions' part from the harmonic modes at Γ. One soft mode can dominate that part in a cell.", "known_error": "These weren't themselves checked against measurements. In 356 oxide cells both constants were a median 2% above those of a method in VASP, whose static constant erred by about 25% against measured oxides. That one was 1.6 to 1.8 times too high for five of nine films with much La or Zr, and only 0.4 to 0.6 of the four highest measured constants, those of Nb₂O₅, SrTa₂O₆, LaLuO₃ and a bismuth borate.", "electronic_dielectric_constant": 3.6, "static_dielectric_constant": 13.1, "mean_born_charges_e": {"Al": 3.0, "Hf": 4.76, "O": -2.14, "Si": 3.42}}, "run_times": ["r²SCAN+rVV10 relaxation, perturbation theory with a field and Allen–Feldman sums in our DFT code (97 atoms): 343 s on 16 vCPUs (AMD EPYC)."]}